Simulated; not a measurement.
{"formula": "NpSbTe4", "space_group": "C2/m", "property": "Bader charges", "method": {"name": "r²SCAN+rVV10, with Bader's analysis of the density", "program": "our DFT code", "known_error": "In our tests on over 100 crystals, our DFT code's and VASP's mean charges of an element differed by 0.01 e in the median, and by about 0.3 e at most, in perchlorates, where our DFT code's match a calculation with all the electrons."}, "notes": ["Sites are numbered by element in the order of the structure's list, and are given only where an element's atoms differ by 0.05 e or more.", "A Bader charge is not an oxidation state: in a salt it's usually smaller, and in an alloy it also counts how the atoms share the space.", "Our own script averages the atoms' charges, and gives any maximum of the density on a bond between two like atoms of a non-metal or metalloid to those atoms.", "Electrons between the atoms, as in an electride, count as an atom's unless the density has a maximum there.", "The values leave out spin–orbit coupling.", "The remaining notes are on the crystal's structure and ground state.", "A partly filled 5f shell has several states in r²SCAN, and a calculation can end in one that is up to 0.1 eV per atom above the lowest, with another gap and another ranking of the magnetic orders. In our tests, r²SCAN's volumes for metals with moments on uranium, plutonium or americium ran from 6% too small to 15% too large.", "The ground state's moments on neptunium are the spins alone, without the orbital moments that spin–orbit coupling brings. The real moments on neptunium, and their order, may be quite different, and in many such metals they vanish.", "DFT can miss strong correlation in the 5f bands of neptunium, so the real states at the Fermi level may be quite different.", "r²SCAN+rVV10 can give a metal moments that are too large, or that the real one lacks, and can choose the wrong order."], "caution": "The crystal's structure or ground state is in some doubt; see the notes after the results.", "values": {"mean_charges_e": {"Np": 1.65, "Sb": 0.63, "Te": -0.57}, "charges_of_unlike_sites_e": {"Te1": -0.47, "Te2": -0.67}, "mean_basin_volumes_Å3": {"Np": 22.1, "Sb": 24.7, "Te": 40.7}}, "structure": {"cell": {"a": 15.416, "b": 4.198, "c": 7.498, "beta": 120.34}, "sites": [["Np", "2a", 0, 0, 0], ["Sb", "2d", 0, 0.5, 0.5], ["Te", "4i", 0.136, 0, 0.8078], ["Te", "4i", 0.368, 0, 0.6918]], "relaxed_in": "r²SCAN+rVV10", "starting_structure": "a guess, made by putting other elements into a known structure and scaling its cell"}, "ground_state": {"method": "r²SCAN+rVV10", "program": "our DFT code", "energy_above_hull_meV_per_atom": 202, "magnetic_order": "antiferromagnetic"}, "notes_on_the_results": {"notes": ["The remaining notes are on the crystal's structure and ground state.", "Against the structure on which the magnetic orders were first compared, the lowest one's relaxation strains the crystal by up to 2.5%."]}, "run_times": {"this_property": ["Our DFT code, r²SCAN+rVV10 single point with Bader charges (12 atoms, 252 k-points, spin-polarised): 3.6 min on 16 vCPUs (Intel Xeon)."]}}